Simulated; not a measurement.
{"formula": "BaPt2GaSi", "space_group": "P4/nmm", "property": "relaxed structure and formation energy", "method": {"name": "r²SCAN", "program": "our DFT code", "known_error": "On alloys and other crystals with few anions or none in our tests, it missed measured formation enthalpies by 0.05 eV per atom and volumes by 1.5% on average. Its competing phases and elements may have used any of our builds. Put on one zero, their energies agreed within 0.13 meV per atom in nine of ten, but about one magnetic run in fifty ended in another state."}, "notes": ["A learned potential took the relaxation's first steps, and DFT finished it. No distortion of lower symmetry was looked for, except any that an order of spins or orbitals brings, so the crystal may be unstable against one.", "The values with spin–orbit coupling rest on a further run, with no atom moved. All the others leave it out. In our tests on six compounds, our DFT code and VASP differed by 0.01 eV per atom on average in the coupling's effect on the formation energy.", "The hull is built from a list of measured and predicted phases of these elements, in the same method. Most of those were relaxed by a learned potential and then loosely by DFT, which in a few left the potential's cell as it was.", "In our tests the cohesive energies of 22 transition metals missed by 0.4 eV per atom on average, and a compound carries its elements' errors in proportion.", "The states at the Fermi level are averaged over about 0.1 eV.", "A label such as Pt1 counts that element's sites, in the structure's order.", "The formation energy is relative to bcc Ba, fcc Pt, α-Ga and diamond Si.", "Our list of phases has no other structure of this formula, so none was compared."], "values": {"formation_energy_eV_per_atom": -0.878, "energy_above_hull_meV_per_atom": 100, "cohesive_energy_eV_per_atom": 5.06, "band_gap_eV": 0.0, "states_at_fermi_level_per_eV_per_atom": 0.64, "unenhanced_sommerfeld_coefficient_mJ_per_K2_per_mol_of_atoms": 1.51, "density_g_per_cm3": 10.25, "volume_Å3_per_atom": 20.27, "magnetic_order": "none", "formation_energy_with_spin_orbit_eV_per_atom": -0.856, "band_gap_with_spin_orbit_eV": 0.0, "states_at_fermi_level_with_spin_orbit_per_eV_per_atom": 0.62, "dimensions_of_bonding": 3, "is_polar": false, "nearest_neighbours_Å": {"Pt–Si": 2.5, "Pt–Ga": 2.63, "Ba–Pt": 3.34}, "neighbours": {"Ba": "8 Pt (4 at 3.34 and 4 at 3.40 Å), 4 Ga at 3.39 Å and 4 Si at 3.44 Å [1 more Si at 3.74 Å]", "Pt1": "4 Si at 2.50 Å, 4 Pt at 3.14 Å and 4 Ba at 3.40 Å", "Pt2": "1 Si at 2.57 Å, 4 Ga at 2.63 Å and 4 Ba at 3.34 Å", "Ga": "4 Pt at 2.63 Å, 4 Ga at 3.14 Å and 4 Ba at 3.39 Å [distorted cuboctahedron]", "Si": "5 Pt (4 at 2.50 and 1 at 2.57 Å) and 4 Ba at 3.44 Å [1 more Ba at 3.74 Å]"}, "shortest_distances_of_other_pairs_Å": {"Si–Si": 3.9}, "lowest_mixture_of_other_formulas": [{"formula": "BaPt2Ga2", "space_group": "P2_1/c", "share_of_atoms": 0.5, "formation_energy_eV_per_atom": -0.92, "structure_is_from": "the Materials Project"}, {"formula": "BaPt2Si2", "space_group": "C2/c", "share_of_atoms": 0.5, "formation_energy_eV_per_atom": -1.036, "structure_is_by_analogy": true}], "energy_above_that_mixture_meV_per_atom": 100}, "structure": {"origin_choice": 2, "cell": {"a": 4.439, "c": 10.283}, "sites": [["Ba", "2c", 0.25, 0.25, 0.2507], ["Pt", "2a", 0.75, 0.25, 0], ["Pt", "2c", 0.25, 0.25, 0.6376], ["Ga", "2b", 0.75, 0.25, 0.5], ["Si", "2c", 0.25, 0.25, 0.8872]], "relaxed_in": "r²SCAN", "before_relaxation": {"source": "a calculated one from the Open Quantum Materials Database", "space_group": "P4/nmm", "origin_choice": 2, "cell": {"a": 4.47, "c": 10.358}, "sites": [["Ba", "2c", 0.25, 0.25, 0.2495], ["Pt", "2a", 0.75, 0.25, 0], ["Pt", "2c", 0.25, 0.25, 0.6392], ["Ga", "2b", 0.75, 0.25, 0.5], ["Si", "2c", 0.25, 0.25, 0.8865]]}}, "notes_on_the_results": {"notes": ["No lower state came from starting with parallel spins."]}, "run_times": {"relaxation_and_ground_state": ["The learned potential PET-MAD, first guess at the structure, which DFT may not use (10 atoms): 17 s on 4 vCPUs (AMD EPYC).", "Our DFT code, r²SCAN single point, 5 runs (10 atoms): from 12 s (192 k-points, light settings) to 21 s (432 k-points) on 4 vCPUs (AMD EPYC), summing to 86 s.", "Our DFT code, r²SCAN relaxation, 2 runs (10 atoms): 11 s (196 k-points, 6 steps) and 13 s (432 k-points, 5 steps) on 16 vCPUs (AMD EPYC).", "Our DFT code, r²SCAN single point with band energies (10 atoms, 256 k-points, bands at 115 k-points): 13 s on 16 vCPUs (AMD EPYC).", "Our DFT code, r²SCAN single point with density of states (10 atoms, 147 k-points, 1,176-point k-mesh for the density of states): 9 s on 16 vCPUs (AMD EPYC).", "Our DFT code, r²SCAN+SOC single point with density of states (10 atoms, 147 k-points, 1,176-point k-mesh for the density of states): 32 s on 16 vCPUs (AMD EPYC).", "Together these used 28 vCPU-minutes."]}}